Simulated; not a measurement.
{"material": "amorphous Sn₈₀Ga₂₀ oxide", "family": "amorphous oxide semiconductors", "design": {"base": "Sn", "second": "Ga", "second_percent": 20, "third": null, "third_percent": 0, "fourth": null, "fourth_percent": 0}, "nominal_atomic_percent": {"Ga": 6.9, "O": 65.52, "Sn": 27.59}, "method": "One cell of this glass, which learned potentials quenched from the melt and DFT then relaxed. One cell's values scatter about the glass's. Springs kept the hot anions from pairing. So fast a quench leaves more disorder than a real glass has, and the composition may really crystallise or unmix. VASP then calculated the cells in r²SCAN+rVV10 at one k-point, without spin. A cell counts as relaxed if no force is over 0.15 eV/Å. A learned potential proposes how the ions follow a strain or a field, and directions in which it slides are pinned. That can leave one cell's modulus a fifth too high. The moduli are Voigt's averages, an upper bound. Neighbours are counted within 1.32 times the cation's usual distance to its three nearest anions, and their means are over the cations. The mean bond length averages each kind of bond's median. The formation energy is from the elements' crystals and molecules, whose runs had their own cutoff and k-meshes, with no correction. The electrons' responses are plain r²SCAN's. ε∞ is from our DFT code, by perturbation theory on a 3×3×3 mesh, with the cells as VASP had relaxed them. The ions' part of κ is VASP's, with Born charges from a finite field at one k-point. The spectrum is VASP's, of independent electrons on a 3×3×3 mesh, with the empty bands raised by HSE06's shift. Tauc's line is fitted where α is 30,000 to 200,000 per cm, and no gap is given where it ends well below the cells' lowest transitions. The index is at 633 nm, from our DFT code's ε∞, with that spectrum's dispersion.", "check_against_measurements": {"summary": "Against measurements on dense films and bulk glasses of oxides and oxynitrides, this method's mean error, and its root-mean-square error in a change, were: density 1% low and 5% (45 cases); Young's modulus 18% low and 21% (29 cases); index 1% high and 3% (34 cases); dielectric constant κ 3% low and 37% (76 cases); Tauc gap 13% low and 23% (31 cases, and 1 with no value). Over amorphous materials of all sorts, they were 1% high and 2% for 50 bond lengths, and 1% high and 13% for 53 coordination numbers. No formation energy or thermal conductivity was compared. Those cases had ε∞ from VASP's finite field at one k-point, so the index and κ with our DFT code's ε∞ haven't been compared with measurements.", "properties": {"density": {"bar": "met", "least_change_taken_as_resolved": "12%"}, "Young's modulus": {"bar": "missed, with an error in a change of 21% (23% among films), against a bar of 11% and 64% for predicting no change", "least_change_taken_as_resolved": "26%"}, "refractive index": {"bar": "missed, with an error in a change of 4.1% among films, against a bar of 3.5% and 19% for predicting no change", "least_change_taken_as_resolved": "7%"}, "dielectric constant κ": {"bar": "missed, with an error in a change of 37% (45% among films), against a bar of 15% and 90% for predicting no change", "least_change_taken_as_resolved": "57%"}, "mean bond length": {"bar": "missed, with an error in a change of 2.7% among films, against a bar of 2% and 22% for predicting no change", "least_change_taken_as_resolved": "4%"}, "mean coordination number": {"bar": "missed, with an error in a change of 13% (15% among films), against a bar of 10% and 69% for predicting no change", "least_change_taken_as_resolved": "17%"}}}, "atoms_in_the_cell": {"Ga": 8, "O": 66, "Sn": 27}, "density_g_per_cm3": 6.351, "youngs_modulus_gpa": 129.754, "mean_coordination": 5.829, "mean_bond_length_angstrom": 2.045, "formation_energy_ev_per_atom": -1.787, "static_dielectric_constant": 14.871, "refractive_index": 2.103, "bulk_modulus_gpa": 125.4, "shear_modulus_gpa": 48.87, "electronic_dielectric_constant": 4.201, "hse06_gap_between_levels_at_gamma_ev": 2.138, "failures": [], "structure_from_the_learned_potential": {"cubic_cell_side_angstrom": 10.818, "positions_angstrom": {"Ga": [[5.643, 9.588, 10.036], [9.095, 3.114, 4.693], [1.658, 3.983, 8.233], [6.918, 5.467, 6.314], [6.932, 9.564, 2.19], [4.088, 3.474, 6.699], [2.524, 7.871, 5.641], [10.648, 4.406, 2.489]], "O": [[9.609, 6.676, 9.667], [2.258, 8.945, 0.25], [4.516, 2.187, 5.448], [3.042, 10.801, 7.433], [2.497, 7.667, 7.533], [5.578, 2.978, 10.362], [7.749, 4.556, 4.558], [0.315, 10.2, 2.271], [0.116, 3.034, 8.894], [7.504, 2.026, 5.009], [6.649, 8.122, 10.699], [7.754, 2.044, 0.604], [10.714, 7.858, 1.158], [9.101, 5.525, 2.064], [7.042, 3.429, 7.627], [1.157, 2.136, 2.039], [4.35, 8.46, 9.193], [1.378, 5.266, 2.076], [3.393, 4.78, 7.867], [6.442, 10.697, 0.76], [6.07, 6.267, 2.969], [2.135, 2.971, 6.714], [3.911, 6.73, 4.805], [5.241, 8.564, 2.137], [2.398, 3.242, 9.881], [9.835, 6.905, 4.225], [6.498, 3.543, 2.286], [2.353, 0.993, 4.571], [6.507, 9.582, 4.013], [8.534, 1.604, 8.637], [8.283, 4.202, 9.764], [3.638, 6.315, 1.711], [10.384, 3.826, 0.659], [9.48, 9.497, 4.506], [8.183, 0.25, 2.786], [0.506, 5.335, 7.674], [10.252, 1.369, 4.485], [1.593, 6.171, 5.214], [1.868, 7.684, 2.95], [4.195, 0.004, 9.958], [5.085, 1.477, 3.206], [1.566, 0.545, 10.179], [1.092, 8.984, 5.177], [0.438, 0.257, 7.127], [9.15, 9.512, 10.62], [0.677, 9.111, 9.037], [6.021, 0.139, 6.229], [3.965, 9.166, 5.166], [10.086, 0.953, 0.432], [4.781, 5.743, 10.226], [6.959, 7.09, 5.251], [6.772, 10.664, 9.024], [4.748, 2.168, 7.995], [8.78, 5.274, 6.874], [8.131, 8.068, 2.202], [9.233, 2.942, 2.718], [10.631, 4.29, 4.391], [3.574, 3.877, 3.548], [7.145, 5.676, 0.424], [1.974, 6.408, 9.852], [10.304, 7.641, 6.953], [8.508, 10.522, 6.676], [5.385, 4.496, 5.692], [3.83, 1.862, 1.064], [5.962, 5.986, 7.925], [9.966, 2.892, 6.397]], "Sn": [[5.495, 6.787, 1.076], [0.093, 8.502, 3.415], [7.827, 10.79, 4.846], [1.875, 7.056, 0.978], [0.447, 7.118, 8.663], [10.279, 9.563, 6.379], [0.818, 1.709, 5.914], [6.352, 4.655, 9.413], [6.742, 1.359, 7.615], [10.52, 5.809, 5.821], [5.875, 1.845, 1.358], [3.898, 1.957, 9.805], [8.674, 7.495, 0.326], [7.994, 6.382, 3.565], [0.728, 2.365, 10.72], [4.034, 0.252, 5.772], [2.683, 9.729, 9.057], [5.922, 3.205, 4.238], [0.382, 9.826, 0.224], [10.055, 1.074, 2.532], [5.34, 7.942, 4.161], [8.304, 3.957, 1.016], [2.723, 5.713, 3.532], [3.907, 6.573, 8.602], [8.259, 0.469, 10.276], [3.02, 2.051, 2.938], [9.146, 3.544, 8.086]]}}, "structure_relaxed_by_dft": {"cubic_cell_side_angstrom": 10.8, "positions_angstrom": {"Ga": [[5.639, 9.573, 10.023], [9.077, 3.107, 4.683], [1.658, 3.976, 8.228], [6.905, 5.458, 6.309], [6.93, 9.557, 2.188], [4.076, 3.471, 6.684], [2.524, 7.858, 5.625], [10.634, 4.4, 2.482]], "O": [[9.581, 6.666, 9.635], [2.256, 8.929, 0.253], [4.528, 2.172, 5.445], [3.058, 10.781, 7.43], [2.501, 7.655, 7.517], [5.565, 2.97, 10.344], [7.739, 4.548, 4.553], [0.315, 10.182, 2.261], [0.115, 3.014, 8.875], [7.481, 2.019, 5.007], [6.649, 8.101, 10.678], [7.74, 2.041, 0.598], [10.694, 7.836, 1.142], [9.085, 5.523, 2.059], [7.023, 3.436, 7.604], [1.146, 2.138, 2.041], [4.343, 8.442, 9.189], [1.383, 5.259, 2.062], [3.388, 4.774, 7.864], [6.428, 10.677, 0.754], [6.064, 6.253, 2.962], [2.133, 2.966, 6.699], [3.915, 6.711, 4.795], [5.228, 8.549, 2.129], [2.396, 3.248, 9.882], [9.831, 6.887, 4.215], [6.475, 3.536, 2.282], [2.346, 0.987, 4.562], [6.5, 9.562, 4.013], [8.526, 1.607, 8.608], [8.265, 4.2, 9.747], [3.638, 6.304, 1.716], [10.364, 3.833, 0.643], [9.453, 9.476, 4.494], [8.161, 0.264, 2.782], [0.508, 5.325, 7.664], [10.228, 1.353, 4.482], [1.594, 6.154, 5.202], [1.869, 7.685, 2.945], [4.183, 0.002, 9.954], [5.084, 1.451, 3.199], [1.565, 0.553, 10.161], [1.091, 8.98, 5.167], [0.447, 0.253, 7.132], [9.131, 9.497, 10.596], [0.67, 9.099, 9.019], [6.011, 0.111, 6.229], [3.953, 9.153, 5.135], [10.066, 0.955, 0.423], [4.758, 5.73, 10.214], [6.943, 7.085, 5.248], [6.754, 10.664, 9.005], [4.742, 2.168, 7.987], [8.77, 5.274, 6.869], [8.13, 8.061, 2.201], [9.214, 2.938, 2.708], [10.633, 4.272, 4.382], [3.556, 3.849, 3.545], [7.125, 5.661, 0.427], [1.972, 6.397, 9.837], [10.292, 7.628, 6.939], [8.501, 10.504, 6.676], [5.362, 4.5, 5.677], [3.813, 1.859, 1.064], [5.948, 5.988, 7.92], [9.954, 2.896, 6.385]], "Sn": [[5.485, 6.774, 1.073], [0.094, 8.492, 3.412], [7.812, 10.772, 4.846], [1.873, 7.041, 0.98], [0.445, 7.104, 8.65], [10.266, 9.546, 6.371], [0.811, 1.706, 5.913], [6.332, 4.643, 9.399], [6.725, 1.365, 7.591], [10.507, 5.789, 5.81], [5.864, 1.834, 1.354], [3.881, 1.95, 9.789], [8.66, 7.48, 0.323], [7.984, 6.375, 3.567], [0.723, 2.369, 10.704], [4.03, 0.245, 5.758], [2.678, 9.715, 9.046], [5.903, 3.203, 4.227], [0.381, 9.807, 0.221], [10.036, 1.072, 2.525], [5.334, 7.93, 4.148], [8.289, 3.951, 1.015], [2.723, 5.695, 3.526], [3.903, 6.565, 8.586], [8.25, 0.478, 10.244], [3.007, 2.026, 2.925], [9.131, 3.548, 8.073]]}}, "run_times": ["melt and quench on the learned potential PET-MAD-S 1.6, 5 runs (96 to 104 atoms): 9,675 to 10,191 s each on 4 vCPUs (AMD EPYC).", "melt and quench on the learned potential PET-MAD-S 1.6 (104 atoms): 4,251 s on 16 vCPUs (AMD EPYC).", "r²SCAN response to a field in our DFT code, 4 runs (96 to 104 atoms): 28 to 35 s each on one H100."]}